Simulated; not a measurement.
{"formula": "BaPd3Al5", "space_group": "Cmcm", "property": "optical response and colour of a metal", "method": {"name": "r²SCAN", "program": "dft", "known_error": "In our tests on 21 metals, its reflectance near 633 nm missed the measured one by 4 percentage points in the median, but by 19 to 28 in copper, TiN and AuAl₂, and in an earlier test by 38 in VN."}, "notes": ["The spectrum is that of independent particles, without local fields or spin–orbit coupling. The free electrons' damping isn't calculated, but taken as 0.1 eV. The transitions between bands are smeared by 0.1 eV, and their lifetimes, which would smooth peaks and dips, are left out.", "A reflectance is a flat surface's at normal incidence, and the colour is that of its mirror reflection in daylight. They and ε are means over polarisations. The film is free-standing and has that mean ε, and the sunlight is AM1.5G. The sphere is far smaller than the wavelength, and a value for a range is a mean over photon energy. The dip is the lowest clear local minimum from 390 to 750 nm, and its place is only rough.", "The lowest plasmon is taken as the first energy at which ε₁ rises through zero with an ε₂ under 2, or under 5 if that zero is sharp. The strongest peak of energy loss can lie far higher. Over 8 eV ε₁ often grazes zero, so the plasmon can be many eV wide, and another zero could have counted. Its energy hasn't been tested against measurement."], "values": {"unscreened_plasma_energy_of_free_electrons_eV": 4.27, "least_unscreened_plasma_energy_over_polarisations_eV": 2.61, "polarisation_of_plasmon_and_onset": "along a", "lowest_plasmon_eV": 12.75, "interband_onset_eV": null, "reflectance_percent": {"450 nm": 43, "550 nm": 53, "633 nm": 67, "650 nm": 68}, "permittivity_at_633_nm": {"ε1": -8.7, "ε2": 10}, "dip_in_reflectance": {"wavelength_nm": 420, "reflectance_percent": 41}, "interband_ε2": {"0.5 eV": 79, "0.75 eV": 55, "1 eV": 34, "1.25 eV": 26, "1.5 eV": 20, "2 eV": 9.7, "3 eV": 9.4, "5 eV": 4.9}, "plasmonic_quality_−ε1/ε2_at_633_nm": 0.85, "colour_CIELAB": {"L*": 78, "a*": 9, "b*": 12, "C*": 15}, "sunlight_absorbed_by_an_opaque_piece_percent": 35, "daylight_through_a_10_nm_film_percent": 43, "width_of_hyperbolic_range_eV": 0.0, "absorption_of_a_small_sphere_in_water_um2_per_um3": {"400 to 700 nm": 26, "700 to 1350 nm": 4.2}, "mean_interband_ε2_from_800_to_2500_nm": 40}, "structure": {"cell": {"a": 4.192, "b": 12.956, "c": 12.86}, "sites": [["Ba", "4c", 0, 0.1657, 0.25], ["Pd", "4c", 0, 0.8843, 0.25], ["Pd", "8f", 0, 0.391, 0.5352], ["Al", "4a", 0, 0, 0], ["Al", "8f", 0, 0.1993, 0.5594], ["Al", "8f", 0, 0.4427, 0.1488]], "relaxed_in": "r²SCAN", "starting_structure": "a calculated one from the Alexandria database"}, "ground_state": {"method": "r²SCAN", "program": "dft", "energy_above_hull_meV_per_atom": 22, "magnetic_order": "none"}, "notes_on_the_results": {"notes": ["The free electrons' plasma energy is 4.27 eV (5.7 along a, 2.6 along b and 4.0 along c). The plasmon is given for light polarised along a, where the crystal conducts best. That polarisation's ε₁ first rises through zero at 2.41 eV, but with an ε₂ of 6.3 that is too damped to count as a plasmon. The lowest zero that is sharp, or has little loss, is the plasmon at 12.75 eV.", "Up to 8 eV, the mean ε₂ of the transitions between bands has a local peak of 11 at 3.3 eV. For light polarised along a, the ε₂ of the transitions between bands is already over 1 at 0.3 eV, the lowest energy that is looked at, so no onset is given. A clear window, in which it stays under 1 just above the plasmon, is looked for only where the plasmon lies under 5 eV.", "At 633 nm, depending on the polarisation, it reflects 70% along a, 62% along b and 67% along c, a contrast of 8 points.", "Between 0.5 and 5 eV, a small sphere of it in water absorbs with its most prominent peak at 2.28 eV, where its cross-section for each volume is 34 μm² per μm³ and ε is −2.1 + 5.0i for the polarisation that absorbs most. By 5 eV that cross-section has risen further, to 99. The sphere's plasmon needs ε₁ near −3.5 and a small ε₂.", "From 2.41 eV to 3.22 eV, ε₁ is negative for one polarisation and positive for another, and that is the widest of several such stretches. But to count as hyperbolic it has to be larger in size than ε₂ in both, and no such range is 0.05 eV wide. Within that stretch it comes nearest at 2.88 eV, where ε is 2.4 + 9.3i along a, −0.40 + 9.5i along b and −2.1 + 8.2i along c."]}, "run_times": {"this_property": ["r²SCAN single point with independent-particle optics (18 atoms, 192 k-points, 223 bands, k·p interpolation between the k-points): 1.7 min on 16 vCPUs (AMD EPYC)."]}}